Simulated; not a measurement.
{"formula": "Tl4Ta2S11", "space_group": "P-1", "property": "relaxed structure and ground state", "method": {"name": "vdW-DF2", "program": "VASP 6.6.1", "in_general": "The crystal is relaxed with density functional theory in VASP, a plane-wave PAW code, using vdW-DF2, a nonlocal van der Waals functional, with spin. DFT starts from a learned potential's guess (PET-MAD or PET-OMat) where that lies near the starting structure, and from the starting structure too where the guess goes far. A few collinear magnetic orders are tried wherever a moment survives, and the relaxation keeps the starting symmetry unless such an order lowers it. All this is at 0 K, for perfectly ordered crystals, without zero-point energy, spin–orbit coupling or a Hubbard U. VASP gives the energies, forces and stresses, and our own optimiser moves the atoms and the cell, with the stress corrected for the finite cutoff.", "caveats": ["Spin–orbit coupling, which is left out, may narrow this gap. In our tests on 202 insulators with thallium, pooled over methods from PBE and r²SCAN to hybrids and G₀W₀, it took 0.15 eV off the gap in the median, and up to 1.0."]}, "values": {"volume_Å3_per_atom": 29.47, "density_g_per_cm3": 5.08, "formation_energy_eV_per_atom": -0.689, "band_gap_eV": 1.52, "least_direct_gap_eV": 1.56, "magnetic_order": "none"}, "structure": {"cell": {"a": 8.284, "b": 9.212, "c": 13.898, "alpha": 71.28, "beta": 89.16, "gamma": 85.9}, "sites": [["Tl", "2i", -0.0176, 0.2882, 0.3841], ["Tl", "2i", 0.2524, 0.5761, 0.9176], ["Tl", "2i", 0.275, 0.0391, 0.9223], ["Tl", "2i", 0.4323, 0.2352, 0.525], ["Ta", "2i", 0.167, 0.8963, 0.3094], ["Ta", "2i", 0.3753, 0.6367, 0.193], ["S", "2i", 0.0259, 0.3072, 0.6199], ["S", "2i", 0.0798, 0.9195, 0.7568], ["S", "2i", 0.1081, 0.5655, 0.1484], ["S", "2i", 0.1129, 0.806, 0.1277], ["S", "2i", 0.1442, 0.1421, 0.1651], ["S", "2i", 0.2305, 0.9655, 0.4492], ["S", "2i", 0.2214, 0.605, 0.3885], ["S", "2i", 0.4008, 0.5086, 0.6873], ["S", "2i", 0.4522, 0.3536, 0.2547], ["S", "2i", 0.4516, 0.8662, 0.245], ["S", "2i", 0.4971, 0.2907, 0.9637]], "relaxed_in": "vdW-DF2", "starting_structure": "a measured one from the Crystallography Open Database", "before_relaxation": {"space_group": "P-1", "cell": {"a": 7.837, "b": 8.902, "c": 13.176, "alpha": 72.69, "beta": 88.74, "gamma": 85.67}, "sites": [["Tl", "2i", 0.0016, 0.2809, 0.382], ["Tl", "2i", 0.249, 0.5836, 0.9148], ["Tl", "2i", 0.2805, 0.0342, 0.9317], ["Tl", "2i", 0.4362, 0.2377, 0.5264], ["Ta", "2i", 0.1626, 0.8912, 0.3095], ["Ta", "2i", 0.3792, 0.6347, 0.1955], ["S", "2i", 0.027, 0.3195, 0.6167], ["S", "2i", 0.0966, 0.9327, 0.7501], ["S", "2i", 0.104, 0.5601, 0.1519], ["S", "2i", 0.107, 0.8018, 0.13], ["S", "2i", 0.1286, 0.1423, 0.1677], ["S", "2i", 0.2274, 0.9607, 0.4554], ["S", "2i", 0.2299, 0.5995, 0.3903], ["S", "2i", 0.3858, 0.5087, 0.6865], ["S", "2i", 0.4588, 0.3504, 0.2578], ["S", "2i", 0.4595, 0.8722, 0.243], ["S", "2i", 0.4888, 0.2976, 0.967]]}}, "measured": ["Measured at an unlisted temperature: a = 7.837 Å, b = 8.902 Å, c = 13.176 Å, α = 72.69°, β = 88.74° and γ = 85.67° (Teske and Bensch, Zeitschrift für anorganische und allgemeine Chemie 627, 385, 2001; COD 1535383). The relaxed volume is 14.5% larger. In the measured cell, the relaxed fractional coordinates put every atom within 0.19 Å of its measured place."], "notes_on_the_results": {"notes": ["Relaxed Tl₄Ta₂S₁₁: space group P-1, 34 atoms in the primitive cell, 29.47 Å³ per atom, 5.08 g/cm³", "Neighbours: Tl1 and Tl4 have 8 S at 3.17 to 3.70 Å [more S from 3.88 Å]. Tl2 has 7 S at 3.10 to 3.63 Å [1 more S at 3.98 Å]. Tl3 has 6 S at 3.18 to 3.41 Å [1 more S at 3.91 Å]. Ta1 and Ta2 have 7 S (6 at 2.31 to 2.58 and 1 at 2.92 to 2.95 Å) [distorted TaS₇ pentagonal bipyramid]. S1, S2, S3 and S8 have 1 S at 2.14 to 2.16 Å, 1 Ta at 2.49 to 2.54 Å (S–S–Ta 64 to 67°) and 3 Tl at 3.22 to 3.70 Å. S4 has 1 S at 2.14 Å, 2 Ta at 2.58 and 2.95 Å and 2 Tl at 3.31 and 3.41 Å. S5 has 1 S at 2.15 Å and 1 Ta at 2.49 Å (S–S–Ta 66°). S6 and S11 have 1 Ta at 2.31 to 2.33 Å and 4 Tl at 3.10 to 3.52 Å. S7 has 1 S at 2.14 Å, 2 Ta at 2.56 and 2.92 Å and 3 Tl (1 at 3.65, 1 at 3.66 and 1 at 3.70 Å). S9 has 1 S at 2.16 Å, 1 Ta at 2.51 Å (S–S–Ta 65°) and 2 Tl at 3.35 and 3.56 Å. S10 has 2 Ta at 2.54 and 2.56 Å (90° apart) and 2 Tl at 3.17 and 3.18 Å. The shortest Ta–Ta distance is 3.62 Å and Tl–Ta 3.95 Å.", "Formation energy: −0.689 eV per atom, from hcp Tl (space group P6_3/mmc), bcc Ta (space group Im-3m) and orthorhombic S₈ (space group Fddd).", "Magnetism: no moments survive from a start with parallel spins.", "Band gap (vdW-DF2): 1.52 eV, indirect, from a point near k = (−0.15, 0.23, 0.05) to a point near k = (−0.21, 0.37, 0.54). At their nearest, the two edges' k-points lie 0.23 Å⁻¹ apart. The least direct gap is 1.56 eV, at a point near k = (0.17, −0.29, 0). Spin–orbit coupling, which is left out, may narrow this gap. In our tests on 202 insulators with thallium, pooled over methods from PBE and r²SCAN to hybrids and G₀W₀, it took 0.15 eV off the gap in the median, and up to 1.0. Here k is in the reciprocal axes of the conventional cell."]}, "run_times": {"this_calculation": ["The learned potential PET-MAD, first guess at the structure, which DFT may not use (34 atoms): 15 s on 4 vCPUs (Intel Xeon).", "VASP, vdW-DF2 single point (34 atoms, 8 k-points, spin-polarised, light settings): 7.7 min on 32 vCPUs (AMD EPYC).", "The learned potential PET-OMat, finite-difference Hessian to precondition DFT's relaxation, 2 runs (34 atoms): 14 to 16 s each on 4 vCPUs (Intel Xeon).", "VASP, vdW-DF2 relaxation, 2 runs (34 atoms): 20 min (24 k-points, 3 steps) and 50 min (8 k-points, 9 steps) on 32 vCPUs (AMD EPYC).", "VASP, vdW-DF2 single point with band energies (34 atoms, 12 k-points, bands at 135 k-points): 35 min on 32 vCPUs (AMD EPYC).", "Together these used 60 vCPU-hours."]}}